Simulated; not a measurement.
{"formula": "SrGeS3", "space_group": "C2/m", "property": "Bader charges", "method": {"name": "r²SCAN+rVV10, with Bader's analysis of the density", "program": "our DFT code", "known_error": "In our tests on over 100 crystals, our DFT code's and VASP's mean charges of an element differed by 0.01 e in the median, and by about 0.3 e at most, in perchlorates, where our DFT code's match a calculation with all the electrons."}, "notes": ["Sites are numbered by element in the order of the structure's list, and are given only where an element's atoms differ by 0.05 e or more.", "A Bader charge is not an oxidation state: in a salt it's usually smaller, and in an alloy it also counts how the atoms share the space.", "Our own script averages the atoms' charges, and gives any maximum of the density on a bond between two like atoms of a non-metal or metalloid to those atoms.", "The remaining notes are on the crystal's structure and ground state.", "The gap in r²SCAN+rVV10 is typically 20 to 30% too narrow, by our tests."], "values": {"mean_charges_e": {"Sr": 1.59, "Ge": 1.44, "S": -1.01}, "charges_of_unlike_sites_e": {"S1": -0.9, "S2": -1.06}, "mean_basin_volumes_Å3": {"Sr": 19.6, "Ge": 12.7, "S": 29.3}}, "structure": {"cell": {"a": 11.668, "b": 9.028, "c": 4.565, "beta": 91.8}, "sites": [["Sr", "4i", 0.2101, 0, 0.7528], ["Ge", "4g", 0, 0.3251, 0], ["S", "4i", 0.398, 0, 0.2403], ["S", "8j", 0.1315, 0.2057, 0.2456]], "relaxed_in": "r²SCAN+rVV10", "starting_structure": "a calculated one from the Alexandria database"}, "ground_state": {"method": "r²SCAN+rVV10", "program": "our DFT code", "energy_above_hull_meV_per_atom": 37, "magnetic_order": "none"}, "run_times": {"this_property": ["Our DFT code, r²SCAN+rVV10 single point with Bader charges (10 atoms, 160 k-points): 25 s on 4 vCPUs (AMD EPYC)."]}}